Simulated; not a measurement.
{"formula": "MgCuAu2", "space_group": "Fm-3m", "property": "optical response and colour of a metal", "method": {"name": "r²SCAN", "program": "dft", "known_error": "In our tests on 21 metals, its reflectance near 633 nm missed the measured one by 4 percentage points in the median, but by 19 to 28 in copper, TiN and AuAl₂, and in an earlier test by 38 in VN."}, "notes": ["The spectrum is that of independent particles, without local fields or spin–orbit coupling. The free electrons' damping isn't calculated, but taken as 0.1 eV. The transitions between bands are smeared by 0.1 eV, and their lifetimes, which would smooth peaks and dips, are left out.", "A reflectance is a flat surface's at normal incidence, and the colour is that of its mirror reflection in daylight. They and ε are means over polarisations. The film is free-standing and has that mean ε, and the sunlight is AM1.5G. The sphere is far smaller than the wavelength, and a value for a range is a mean over photon energy. The dip is the lowest clear local minimum from 390 to 750 nm, and its place is only rough.", "r²SCAN puts the filled d bands of Cu and Au too high, so any transitions from them begin too low, in a true metal by some tenths of an eV.", "The lowest plasmon is taken as the first energy at which ε₁ rises through zero with an ε₂ under 2, or under 5 if that zero is sharp."], "structure": {"cell": {"a": 6.325}, "sites": [["Mg", "4a", 0, 0, 0], ["Cu", "4b", 0.5, 0.5, 0.5], ["Au", "8c", 0.25, 0.25, 0.25]], "relaxed_in": "r²SCAN", "starting_structure": "a calculated one from the Alexandria database"}, "values": {"unscreened_plasma_energy_of_free_electrons_eV": 8.72, "lowest_plasmon_eV": null, "interband_onset_eV": null, "reflectance_percent": {"450 nm": 69, "550 nm": 68, "633 nm": 82, "650 nm": 84}, "permittivity_at_633_nm": {"ε1": -14, "ε2": 6.5}, "dip_in_reflectance": {"wavelength_nm": 520, "reflectance_percent": 65}, "interband_ε2": {"0.5 eV": 56, "0.75 eV": 28, "1 eV": 21, "1.25 eV": 9.0, "1.5 eV": 5.7, "2 eV": 5.8, "3 eV": 6.0, "5 eV": 3.3}, "plasmonic_quality_−ε1/ε2_at_633_nm": 2.2, "colour_CIELAB": {"L*": 87, "a*": 7, "b*": 2, "C*": 7}, "sunlight_absorbed_by_an_opaque_piece_percent": 17, "daylight_through_a_10_nm_film_percent": 37, "absorption_of_a_small_sphere_in_water_um2_per_um3": {"400 to 700 nm": 21, "700 to 1350 nm": 1.2}, "mean_interband_ε2_from_800_to_2500_nm": 20}, "ground_state": {"method": "r²SCAN", "program": "dft", "energy_above_hull_meV_per_atom": 23, "magnetic_order": "none"}, "notes_on_the_results": {"notes": ["The mean ε₁ first rises through zero at 5.46 eV, but with an ε₂ of 3.6 that is too damped to count as a plasmon. With such a loss a zero counts only if its width is under a fifth of its energy, and this one's width is more than that energy. The mean ε has no plasmon up to 23 eV.", "Up to 8 eV, the mean ε₂ of the transitions between bands has local peaks of 71 at 0.4 eV, 9.8 at 2.4 eV and 4.3 at 6.1 eV. It is already over 1 at 0.3 eV, the lowest energy that is looked at, so no onset is given.", "Between 0.5 and 5 eV, a small sphere of it in water absorbs with its most prominent peak at 4.35 eV, where its cross-section for each volume is 114 μm² per μm³ and ε is −2.2 + 3.6i. The sphere's plasmon needs ε₁ near −3.5 and a small ε₂."]}, "run_times": {"this_property": ["r²SCAN single point with independent-particle optics (4 atoms, 1,024 k-points, 55 bands, k·p interpolation between the k-points): 21 s on 4 vCPUs (AMD EPYC)."]}}